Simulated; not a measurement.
{"formula": "CsVO3", "space_group": "Pbcm", "property": "relaxed structure and ground state", "method": {"name": "vdW-DF2", "program": "VASP 6.6.1", "in_general": "The crystal is relaxed with density functional theory in VASP, a plane-wave PAW code, using vdW-DF2, a nonlocal van der Waals functional, with spin. DFT starts from a learned potential's guess (PET-MAD or PET-OMat) where that lies near the starting structure, and from the starting structure too where the guess goes far. A few collinear magnetic orders are tried wherever a moment survives, and the relaxation keeps the starting symmetry unless such an order lowers it. All this is at 0 K, for perfectly ordered crystals, without zero-point energy, spin–orbit coupling or a Hubbard U. VASP gives the energies, forces and stresses, and our own optimiser moves the atoms and the cell, with the stress corrected for the finite cutoff."}, "structure": {"cell": {"a": 5.618, "b": 12.423, "c": 5.887}, "sites": [["Cs", "4d", 0.0744, 0.1006, 0.25], ["V", "4d", 0.4563, 0.8291, 0.25], ["O", "4c", 0.4529, 0.25, 0], ["O", "4d", 0.1605, 0.8483, 0.25], ["O", "4d", 0.4023, 0.4472, 0.25]], "relaxed_in": "vdW-DF2", "starting_structure": "a measured one from the Crystallography Open Database", "before_relaxation": {"space_group": "Pbcm", "cell": {"a": 5.393, "b": 12.249, "c": 5.786}, "sites": [["Cs", "4d", 0.0817, 0.099, 0.25], ["V", "4d", 0.4511, 0.8277, 0.25], ["O", "4c", 0.4545, 0.25, 0], ["O", "4d", 0.1512, 0.8459, 0.25], ["O", "4d", 0.4099, 0.4467, 0.25]]}}, "values": {"volume_Å3_per_atom": 20.54, "density_g_per_cm3": 3.75, "formation_energy_eV_per_atom": -2.691, "band_gap_eV": 2.86, "least_direct_gap_eV": 2.88, "magnetic_order": "none"}, "measured": ["Measured at an unlisted temperature: a = 5.393 Å, b = 12.249 Å and c = 5.786 Å (Hawthorne and Calvo, Journal of Solid State Chemistry 22, 157, 1977; COD 1527493). The relaxed volume is 7.5% larger. In the measured cell, the relaxed fractional coordinates put every atom within 0.06 Å of its measured place."], "notes_on_the_results": {"notes": ["Relaxed CsVO₃: space group Pbcm, 20 atoms in the primitive cell, 20.54 Å³ per atom, 3.75 g/cm³", "Neighbours: Cs has 10 O at 3.17 to 3.52 Å [2 more O at 4.22 Å]. V has 4 O (1 at 1.67, 1 at 1.68 and 2 at 1.84 Å) [VO₄ tetrahedron, uneven bonds]. O1 has 2 V at 1.84 Å (148° apart) and 2 Cs at 3.18 Å. O2 has 1 V at 1.68 Å and 4 Cs (1 at 3.17, 2 at 3.29 and 1 at 3.35 Å). O3 has 1 V at 1.67 Å and 4 Cs (1 at 3.29, 1 at 3.50 and 2 at 3.52 Å). The shortest V–V distance is 3.54 Å, Cs–V 3.87 Å and Cs–Cs 3.95 Å.", "DFT ends in this structure both from the starting structure and from a learned potential's guess.", "Formation energy: −2.691 eV per atom, from bcc Cs (space group Im-3m), bcc V (space group Im-3m) and O₂ molecules.", "Magnetism: no moments survive from a start with parallel spins.", "Band gap (vdW-DF2): 2.86 eV, indirect, from a point near k = (0.5, 0, 0.33) to the zone-boundary point k = (0.5, 0, 0). The least direct gap is 2.88 eV, at the zone-boundary point k = (0.5, 0, 0). Here k is in the reciprocal axes of the conventional cell."]}, "run_times": {"this_calculation": ["VASP, vdW-DF2 single point, 3 runs (20 atoms): from 1.8 min to 2.0 min (both of those: 18 k-points, spin-polarised, light settings) on 32 vCPUs, summing to 5.7 min.", "The learned potential PET-OMat, finite-difference Hessian to precondition DFT's relaxation, 2 runs (20 atoms): 16 to 17 s each on 4 vCPUs (AMD EPYC).", "VASP, vdW-DF2 relaxation, 2 runs (20 atoms): 4.9 min (8 k-points, 7 steps) and 6.7 min (18 k-points, 6 steps) on 32 vCPUs (AMD EPYC).", "VASP, vdW-DF2 single point with band energies (20 atoms, 24 k-points, bands at 75 k-points): 6.4 min on 32 vCPUs (AMD EPYC).", "Together these used 13 vCPU-hours."]}}